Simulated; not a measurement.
{"formula": "Cd2GeSiAs4", "space_group": "I-4", "property": "lattice thermal conductivity", "of": {"temperature_K": 600}, "method": {"name": "the phonons' Boltzmann equation with three-phonon, four-phonon and isotope scattering, and wave-like tunnelling between branches, on forces from r²SCAN+rVV10", "program": "The DFT code, phono3py 4.13 and FourPhonon 1.3, with our own scripts for the force constants", "known_error": "In our test of r²SCAN near 300 K on 44 crystals that are bonded in three dimensions, it lay typically 13% above single crystals' measured values and 50% above polycrystals', and one in ten was off by a factor of 2."}, "notes": ["Ge and Si are ordered here on sites with like surroundings, over which a real sample may mix them at random. The conductivity is the ordered model's. Scattering by disorder is left out, so the disordered alloy's may be several times lower, above all where it mixes unlike masses.", "The conductivity is a mean over directions, for the perfect lattice as it is at 0 K, whether or not that survives to this temperature.", "The force constants were fitted to the forces in 178 randomly displaced supercells, with Born charges found by perturbation theory with r²SCAN.", "The strongest bonds set the cubic forces' share, which says little of a loosely held atom.", "The carriers' medians are weighted by the heat that each mode carries, and that of the free path needn't be the product of the other two. These medians follow whichever modes still carry the heat, so more scattering can raise them.", "Branches are counted from the lowest at each wavevector.", "The phonons' mesh has 1,210 wavevectors, and a listed mode's share of the heat is that of all its equivalent wavevectors together. The modes nearest Γ also stand for the longer waves that the mesh misses, so their shares, and those of the lowest frequencies, depend on the mesh. The four-phonon rates are sampled at random, so the lifetime and share of a mode that is scattered mostly that way can be far off.", "Tunnelling between branches is in the conductivity, and is left out of the shares of the heat and of the medians.", "The grains' walls are taken to scatter every phonon. The values by axis within one grain have the bulk crystal's tunnelling.", "An element's sites are numbered in the order in which the structure lists them.", "Wavevectors q are in the reciprocal axes of the conventional cell."], "caution": "The crystal's structure or ground state is in some doubt; see the notes after the results.", "structure": {"cell": {"a": 5.927, "c": 11.061}, "sites": [["Cd", "2a", 0, 0, 0], ["Cd", "2c", 0, 0.5, 0.25], ["Ge", "2b", 0, 0, 0.5], ["Si", "2d", 0, 0.5, 0.75], ["As", "8g", 0.2158, 0.2557, 0.6278]], "relaxed_in": "r²SCAN+rVV10", "starting_structure": "a calculated one from the Open Quantum Materials Database"}, "values": {"conductivity_W_per_m_K": 3.0, "conductivity_by_axis_W_per_m_K": {"a": 3.1, "b": 3.1, "c": 2.8}, "isotopically_pure_conductivity_W_per_m_K": 3.0, "conductivity_in_100_nm_grains_W_per_m_K": 1.6, "conductivity_by_axis_within_one_100_nm_grain_W_per_m_K": {"a": 1.8, "b": 1.8, "c": 1.4}, "frequency_below_which_heat_is_carried_in_100_nm_grains_cm-1": {"50%": 43, "90%": 117}, "percent_of_heat_by_the_lowest_three_branches_in_100_nm_grains": 58, "lattice_thermal_diffusivity_mm2_per_s": 1.8, "isochoric_heat_capacity_MJ_per_m3_K": 1.67, "heat_carriers": {"median_free_path_nm": 91, "median_speed_km_per_s": 2.2, "median_lifetime_ps": 36, "percent_of_heat_capacity_that_carries_half_the_heat": 0.36}, "frequency_below_which_heat_is_carried_cm-1": {"50%": 29, "90%": 87}, "percent_of_heat_by_frequency_cm-1": {"0 to 20": 21, "20 to 40": 48, "40 to 60": 12, "60 to 80": 8, "80 to 100": 3, "100 to 120": 3, "over 120": 5}, "percent_of_heat_by_branch": {"1": 30, "2": 27, "3": 19, "4": 3, "5": 7, "6": 3, "7 to 24": 11}, "modes_that_carry_the_most_heat": [{"branch": 3, "at": "q = (1/11, 0, 0)", "equivalent_wavevectors": 4, "frequency_cm-1": 22, "speed_km_per_s": 4.3, "lifetime_ps": 77, "percent_of_heat": 5.9}, {"branch": 2, "at": "q = (1/11, 0, 0)", "equivalent_wavevectors": 4, "frequency_cm-1": 14, "speed_km_per_s": 2.7, "lifetime_ps": 180, "percent_of_heat": 5.2}, {"branch": 3, "at": "q = (0, 0, 1/5)", "equivalent_wavevectors": 2, "frequency_cm-1": 24, "speed_km_per_s": 3.9, "lifetime_ps": 120, "percent_of_heat": 4.5}, {"branch": 1, "at": "q = (1/11, 0, 1/5)", "equivalent_wavevectors": 8, "frequency_cm-1": 15, "speed_km_per_s": 1.8, "lifetime_ps": 140, "percent_of_heat": 3.9}, {"branch": 1, "at": "q = (1/11, 0, 0)", "equivalent_wavevectors": 4, "frequency_cm-1": 13, "speed_km_per_s": 2.5, "lifetime_ps": 140, "percent_of_heat": 3.7}, {"branch": 3, "at": "q = (1/11, 0, 1/5)", "equivalent_wavevectors": 8, "frequency_cm-1": 35, "speed_km_per_s": 4.1, "lifetime_ps": 27, "percent_of_heat": 3.7}, {"branch": 2, "at": "q = (1/11, 0, 1/5)", "equivalent_wavevectors": 8, "frequency_cm-1": 22, "speed_km_per_s": 2.6, "lifetime_ps": 48, "percent_of_heat": 2.7}, {"branch": 1, "at": "q = (1/11, 1/11, 0)", "equivalent_wavevectors": 4, "frequency_cm-1": 15, "speed_km_per_s": 2.0, "lifetime_ps": 170, "percent_of_heat": 2.5}], "heat_capacity_weighted_anharmonic_linewidth_percent_of_frequency": 2.8, "cubic_forces_at_classical_thermal_displacements_percent_of_harmonic": 25, "four_phonon_percent_of_heat_carrying_phonons_scattering": 25, "tunnelling_percent_of_conductivity": 4}, "ground_state": {"method": "r²SCAN+rVV10", "program": "dft", "energy_above_hull_meV_per_atom": 0, "magnetic_order": "none"}, "notes_on_the_results": {"notes": ["The conductivity would be 36% higher without four-phonon scattering, and 1% lower in the relaxation-time approximation.", "Our own correction for the longest sound waves, which phono3py's mesh samples poorly, gives 16% of the conductivity.", "Tunnelling isn't calculated again for the mean values without four-phonon scattering, with one isotope of each element and in grains, but is held at 0.12 W/(m K).", "By the fitted force constants, the lowest optical mode at Γ is 46 cm⁻¹, moving the atoms mostly perpendicular to c, with 62% of its kinetic energy on Cd (33% on Cd2 and 29% on Cd1) and 34% on As; and the lowest mode of the waves that double the cell, at the zone-boundary point q = (0, 0, 1), is 40 cm⁻¹, moving the atoms mostly perpendicular to c, with 67% of its kinetic energy on Cd (37% on Cd2 and 30% on Cd1) and 33% on As.", "A separate calculation of its harmonic spectrum, by frozen waves, found no imaginary mode at its own wavevectors.", "The remaining notes are on the crystal's structure and ground state.", "At its size, the gap in r²SCAN+rVV10 is typically 20 to 40% too narrow, by our tests, and can be under half the real one."]}, "run_times": {"this_property": ["Drawing of randomly displaced supercells: 2 s on 4 vCPUs (AMD EPYC).", "r²SCAN+rVV10 single point, 144 runs: from 8 s (32 atoms, 2×2×2 k-mesh) to 23 s (40 atoms, 12 k-points) on 16 vCPUs (AMD EPYC), summing to 33 min.", "r²SCAN+rVV10 single point, 38 runs (24 atoms): from 16 s (9 k-points) to 27 s (12 k-points) on 4 vCPUs (AMD EPYC), summing to 14 min.", "r²SCAN DFPT permittivity and Born charges with their ground state (8 atoms, 200 k-points, further k-points of its own for the field's response): 1.8 min on 16 vCPUs (AMD EPYC).", "phono3py and FourPhonon, phonon Boltzmann transport with three-phonon scattering and randomly sampled four-phonon processes, after a fit of force constants to given forces (8 atoms, 1,210 three-phonon q-points): 2.0 min on 16 vCPUs (AMD EPYC).", "Together these used 11 vCPU-hours."]}}